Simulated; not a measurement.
{"formula": "MgGaF5", "space_group": "C222_1", "property": "point defect", "of": {"defect": "Zn on Ga's site"}, "method": {"name": "r²SCAN supercell at one k-point, searched from several starting structures in PBEsol, corrected for its size, and set against HSE06's band edges", "program": "VASP 6.6.1, with our DFT code for the band edges and the permittivity, and pydefect 0.10.1 for the correction", "known_error": "Twenty-four acceptors' levels were 0.26 eV from measured ones on average, and mostly too deep; formation energies were 0.5 eV off for Schottky and Frenkel pairs, nearly all in halides, and a like calculation of neutral oxygen vacancies was 0.8 eV off."}, "notes": ["Charges from +1 to −1 were calculated, in a supercell of 84 atoms whose images lie 10.0 Å apart. There, at one mean-value k-point, away from Γ, VASP relaxed eight defect structures with PBEsol, and then, with r²SCAN, the best at each charge that the defect held. A relaxation stops, often at its first step in the second functional, once it is predicted to gain under 4 meV more in the first or 8 meV in the second, and that gain is counted. One that runs out of steps may have up to 50 meV left. The size correction (after Kumagai and Oba) uses a static permittivity of 5.5 to 6.5 by axis.", "No charge more negative than −1 was calculated, so any level at which this Zn takes electrons into its own s shell is missing. Only the nearest neighbours are listed, so longer bonds may be left out.", "The remaining notes are on the crystal's structure and ground state.", "The gap of a halide in r²SCAN is typically 25 to 35% too narrow, by our tests."], "caution": "Some of these results are doubtful; see the notes after them.", "values": {"stable_charges": null, "transition_levels": null, "formation_energy_with_fermi_level_at_valence_band_top_eV": null, "formation_energy_with_fermi_level_in_mid_gap_eV": null}, "structure": {"cell": {"a": 4.744, "b": 14.141, "c": 4.575}, "sites": [["Mg", "4b", 0, 0.1887, 0.25], ["Ga", "4b", 0, 0.4083, 0.25], ["F", "4a", 0.6626, 0, 0], ["F", "8c", 0.1716, 0.3026, 0.0338], ["F", "8c", 0.1953, 0.1018, 0.9973]], "relaxed_in": "r²SCAN", "starting_structure": "a calculated one, made by putting other elements into a structure from the Materials Project or the Crystallography Open Database and relaxing it with the learned potential PET-OMat"}, "ground_state": {"method": "r²SCAN", "program": "our DFT code", "energy_above_hull_meV_per_atom": 17, "magnetic_order": "none"}, "notes_on_the_results": {"notes": ["The band edges are HSE06's, by our DFT code, 8.3 eV apart. Aligned by the mean electrostatic potential, HSE06's valence-band top lies 1.14 eV below r²SCAN's, and its conduction-band bottom 0.41 eV above r²SCAN's, whose gap is 6.79 eV with the supercell's settings. Unless it is said below, a deep level stays put while those edges move, so its depth changes by that edge's shift.", "The defect's levels aren't settled, since at a charge of +1 a run didn't finish or didn't settle.", "The study goes on without counting those runs of the defect, so none of the numbers below is settled. As the Fermi level rises through the gap, the defect's charge goes from 0 to −1. (0/−1) lies 3.91 eV above the valence-band top and 4.42 eV below the conduction-band bottom: its hole traps itself on a single Zn (one with 6 F neighbours). That comes from the closed shell's own orbital, counted from the band edge, which avoids the self-interaction that spreads such a carrier. This level moves with that edge, so HSE06's shift is no part of its depth. A missing state could only deepen the acceptor level.", "At a charge of −1, it has 6 F at 1.93 to 2.13 Å, where Ga had 6 F at 1.84 to 1.97 Å. At a charge of 0 the defect has the trapped hole. 62% of its orbital is on one Zn, with 24% in all on two F nearby. The Zn's 6 bonds to F, of 1.93 to 2.13 Å, shorten by between 0.07 and 0.15 Å.", "Formation energy, not settled: −0.06 eV with the Fermi level in mid-gap (0.20 eV at the valence-band top and −4.23 eV at the conduction-band bottom), under the conditions of growth that favour the defect most, with chemical potentials, counted from the elements at 0 K, of −5.59 eV for Zn and −8.34 eV for Ga, in equilibrium with F₂ gas at 1000 K and 1 bar, solid GaF₃ from the Materials Project and solid ZnF₂ from the Materials Project. Where the energy is below zero, the defect would form until it had moved the Fermi level. These energies put the crystal 17 meV per atom above its competing phases of other formulas, which is within the functional's error, so it is taken as level with them, which narrows the chemical potentials' range or fixes them.", "At a charge of 0 the defect can capture an electron from the conduction-band bottom, which frees 4.42 eV. Its luminescence isn't settled, since its levels aren't, so these numbers are only for information. The atoms then move, by 1.6 amu^½ Å in mass-weighted distance, and give 1.54 eV to phonons, so the emission peaks at 2.89 eV. Of that relaxation, 0.60 eV is the correction for the cell's size, mostly for the ions' polarisation beyond it. The motion and its forces are only those within the cell. By the forces that set off that motion, the phonons' mean energy is 73 meV, and so the Huang–Rhys factor is 21. That makes the band 0.79 eV wide at half its height in the cold, and 0.84 eV at 300 K. The two states' parabolas cross 1.4 eV up, which is the classical barrier to capture without light. Any error in HSE06's gap passes into these energies.", "At a charge of +1 at least one starting structure didn't settle, or rearranged the whole cell, and is left out.", "These further numbers aren't settled. A state at a charge of +1 isn't counted, since this method can't put a further, loosely held hole on the same footing as the trapped first one. If it is counted, then by r²SCAN's own states, at +1, 0 and −1, without the trapped one, (+1/0) lies 0.73 eV above the valence-band top."]}, "run_times": {"this_property": ["Our DFT code, r²SCAN single point (14 atoms, 75 k-points): 11 s on 4 vCPUs (Intel Xeon).", "Our DFT code, HSE06 single point (14 atoms, 36 k-points): 16 s on 16 vCPUs (AMD EPYC).", "Our DFT code, r²SCAN single point with band energies (14 atoms, 144 k-points, bands at 4 k-points): 12 s on 4 vCPUs (AMD EPYC).", "Our DFT code, r²SCAN DFPT Γ-point phonons, permittivity and Born charges with their ground state (14 atoms, 75 k-points, further k-points of its own for the field's response): 27 s on 16 vCPUs (AMD EPYC).", "pydefect, finite-size charge corrections, 14 runs: 2 to 4 s each on 4 vCPUs (AMD EPYC), summing to 40 s.", "Its runs, timed or not, include those on the perfect crystal, and any on an element, but not those behind its hull of competing phases."]}}